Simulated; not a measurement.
{"step": "CH3N(CH3)CH2CHNCH* → N(CH3)2* + CH2CHNCH*", "face": "NiAl(100)", "about": "Part of a network of reactions for the thermal atomic layer deposition of NiAl on itself. The slab was cut from the crystal at rev-vdW-DF2's lattice (a = 2.881 Å), and is 8.6 Å thick, with its lowest 57% of atoms held and Al outermost. In rev-vdW-DF2 its surface energy is 26% above that of the lowest face that was tried, (110), at chemical potentials midway between those of the film's equilibria with its two neighbouring solids. In rev-vdW-DF2's tests of this slab with Cl, CO and an adatom, a finer k-mesh than the energies' moved an energy of adsorption by up to 0.02 eV (1.4%), a wider cell (where the site was the same) by 0.007 eV (0.4%), and more held layers by 0.03 eV (1.9%), where the percentages are of those energies' mean size.", "method": "Plane-wave PAW DFT in our DFT code. rev-vdW-DF2 made the structures and vibrations, from starts that learned potentials proposed, and r²SCAN+rVV10, optB88-vdW and RPBE are single points on those structures. optB88-vdW is close kin to rev-vdW-DF2, so their agreement shows little, and RPBE has no dispersion, so it binds large fragments too weakly. A star marks what is adsorbed. Each fragment is alone in its cell on a clean face, where a film that grows is crowded and rough. Energies are electronic, with no zero-point energy unless they say so. The slab is Al48Ni36, with its lowest 48 atoms held, in a cell of 1.00 nm² by 25 Å, with a dipole correction. Its k-mesh is 2×2 shifted for structures and 3×3 shifted for energies, which are extrapolated from a Gaussian smearing of 0.2 eV. Each energy had a search for lower electronic states. rev-vdW-DF2's also tested for a magnet, and the other methods have spin only where it found one. Wavenumbers are with the slab held still, so by the reduced mass the stretch of a bond to one of its atoms is too low, by up to about half where that atom is much the lighter. Reactants and products are each at their lowest found, and apart, from runs that aren't among those timed here. Atoms count as bonded within 1.22 times the sum of their covalent radii plus 0.1 Å, and hollows of different stacking aren't told apart.", "search": "The learned potential PET-MAD began 18 scans and 40 guesses with the bonds half made, and refined the lowest, which it also tried at 24 other places. Another learned potential climbed from 32 copies of the lowest tops. DFT tried 2 of the lowest paths, and a lower one may exist. Moves between sites and conformers are taken to be faster than the step. One calculator jumped between all these structures, which is the likely cause of any warning on its trajectory's energy.", "known_errors": ["Against 15 barriers of small molecules on Ru, Rh, Ir and NiAl, derived from measurements (three are those of functionals that match molecular beams, one of them RPBE), the mean absolute error was 0.41 eV (46% of the mean size) in rev-vdW-DF2, 0.50 (55%) in r²SCAN+rVV10, 0.35 (39%) in optB88-vdW and 0.16 (18%) in RPBE. On average rev-vdW-DF2 put the 7 from the gas 0.56 eV (77%) too low, the 5 splittings on the surface 0.29 eV (31%) too low and the 3 recombinations 0.28 eV (22%) too high. In rev-vdW-DF2, 29 differences between them of over 0.2 eV (0.87 on average) were 58% off, and 86% had the right sign. So rev-vdW-DF2 missed our pass mark (0.2 eV and 25%, with differences under 50% off and 85% right in sign). RPBE met it. Trends between faces are barely tested. No measured case had a halogen, a precursor or a large ligand, or was on Mo or a silicide.", "A random 162 steps were searched again on PET-MAD alone, about three times as hard and from another seed. In rev-vdW-DF2 its top was over 0.1 eV lower (about 14% of a typical barrier) in 24, and that much higher in 11. Only 10 of the lower ones were converged saddles that lead to the products, and those were at most 0.5 eV lower.", "As a test of the program alone, VASP made r²SCAN+rVV10 single points on the same structures for 1099 steps of smaller fragments without spin. Its barriers differed from our DFT code's by a mean 0.004 eV (0.6% of their mean size), and by at most 0.03."], "outcome": "The top is a saddle that was converged on DFT's forces, with a negative curvature along its mode. DFT relaxations from its two sides gave the structures before and after it. Those could stop at 0.05 eV/Å, so either may be a shelf and no true minimum.", "top_above_the_reactants_eV": {"rev-vdW-DF2": 0.78, "r²SCAN+rVV10": 0.8, "optB88-vdW": 0.72, "RPBE": 0.75, "range": "0.08 eV, 10% of their mean size (0.08 eV without RPBE)"}, "reaction_energy_eV": {"rev-vdW-DF2": -0.6, "r²SCAN+rVV10": -0.69, "optB88-vdW": -0.65, "RPBE": -0.78, "range": "0.18 eV, 26% of their mean size (0.09 eV without RPBE)", "signs": "agree"}, "rates": {"about": "By transition-state theory, at kT/h over the highest in free energy of the top and the two sides, with no tunnelling, diffusion or count of equivalent paths. Where two fragments meet, a constant is per site, and is to be multiplied by both coverages. The adsorbate's atoms vibrate harmonically on a rigid slab, with imaginary modes and those under 50 cm⁻¹ raised to that, which understates the entropy of what is loosely bound.", "°C": [200, 300, 400], "forward": {"rev-vdW-DF2_zero_point_change_to_the_top_eV": -0.1, "rev-vdW-DF2_prefactor_over_the_top_at_300_°C_per_s": "2.9e+13", "log10_rate_constant_per_s": {"rev-vdW-DF2": [6.1, 7.5, 8.5], "r²SCAN+rVV10": [5.9, 7.3, 8.3], "optB88-vdW": [6.8, 8.0, 8.9], "RPBE": [6.5, 7.8, 8.7], "range": [0.9, 0.7, 0.6], "range_without_RPBE": [0.9, 0.7, 0.6]}}, "backward": {"rev-vdW-DF2_zero_point_change_to_the_top_eV": -0.02, "rev-vdW-DF2_prefactor_over_the_top_at_300_°C_per_s": "5.3e+12", "log10_rate_constant_per_s": {"rev-vdW-DF2": [-1.8, 0.8, 2.5], "r²SCAN+rVV10": [-3.0, -0.2, 1.7], "optB88-vdW": [-1.7, 0.8, 2.6], "RPBE": [-3.3, -0.5, 1.5], "range": [1.6, 1.3, 1.1], "range_without_RPBE": [1.3, 1.0, 0.9]}}}, "in_rev-vdW-DF2": {"apart": {"CH3N(CH3)CH2CHNCH*": "C to 2 Al; N to 2 Al; C to 1 Al; N to 1 Al", "N(CH3)2*": "N to 2 Al", "CH2CHNCH*": "C to 2 Al; N to 1 Al; C to 1 Al (×2)"}, "along_the_path": {"before": {"eV_against_the_top_on_the_structures_mesh": -0.78, "parting_C6–N9_Å": 1.51, "bonded": "C to 2 Al; N to 2 Al; C to 1 Al; N to 1 Al"}, "top": {"eV_against_the_top_on_the_structures_mesh": 0.0, "parting_C6–N9_Å": 2.06, "bonded": "C to 2 Al; N to 2 Al; C to 1 Al; N to 1 Al"}, "after": {"eV_against_the_top_on_the_structures_mesh": -0.76, "parting_C6–N9_Å": 3.66, "bonded": "C to 2 Al; N to 2 Al; N to 1 Al"}}, "at_the_top": {"bonds_to_the_slab_Å": {"C1–Al(s)": [2.03, 2.06], "N3–Al(s)": [1.93, 2.09], "C4–Al(s)": [2.26], "N9–Al(s)": [1.97]}, "own_bonds_Å": {"C1–N3": 1.49, "N3–C4": 1.45, "C4–C6": 1.4, "N9–C10": 1.46, "N9–C14": 1.46}, "bader_charge_e": -2.9, "bader_charges_e": {"C1": -0.95, "N3": -1.49, "C4": -0.01, "C6": 0.06, "N9": -1.18, "C10": 0.3, "C14": 0.29}, "work_function_eV": {"clean": 4.22, "with_it": 3.5}, "largest_move_of_a_slab_atom_Å": 0.27, "wavenumbers_cm-1": "369i 72 104 134 212 227 233 237 260 266 290 336 373 430 459 490 504 599 704 749 805 898 912 981 1018 1045 1061 1108 1125 1127 1174 1199 1215 1340 1374 1396 1413 1424 1430 1437 1445 2859 2872 2914 2920 2924 2971 2973 2995 3027 3088", "structure_Å": "C1 0.00 0.00 1.39; H2 0.26 -0.22 2.44; N3 -1.25 0.79 1.31; C4 -1.31 1.92 2.22; H5 -0.35 2.16 2.68; C6 -2.50 2.35 2.83; H7 -2.42 2.83 3.80; H8 -3.40 1.73 2.68; N9 -3.39 4.08 2.16; C10 -4.66 4.06 2.89; H11 -5.34 3.30 2.47; H12 -5.17 5.04 2.84; H13 -4.48 3.82 3.95; C14 -2.50 5.07 2.76; H15 -2.82 6.11 2.50; H16 -1.47 4.93 2.40; H17 -2.50 4.99 3.86; Al(s) -0.12 -1.50 0.03; Al(s) 1.38 0.79 0.08; Al(s) -1.02 2.43 0.04; Al(s) -2.54 0.17 0.01; Al(s) -3.44 4.07 0.19"}}, "run_times": ["a search for a fragment's poses with the learned potential PET-MAD (101 atoms): 501 s on 16 vCPUs (Intel Xeon).", "a search for a step's saddles with the learned potential PET-MAD (101 atoms): 1,111 s on 16 vCPUs (Intel Xeon).", "rev-vdW-DF2 search for a saddle and its ends in our DFT code, with the learned potential PET-MAD choosing the steps (101 atoms): 528 s on 16 vCPUs (Intel Xeon).", "rev-vdW-DF2 relaxation of a slab in our DFT code (84 atoms): 53 s on 16 vCPUs (Intel Xeon).", "rev-vdW-DF2 single point on a slab in our DFT code, with a search for lower electronic states, 3 runs (84 to 101 atoms): 25 to 516 s each on 16 vCPUs (AMD EPYC, Intel Xeon).", "r²SCAN+rVV10 single point on a slab in our DFT code, with a search for lower electronic states, 2 runs (84 to 101 atoms): 214 to 224 s each on 16 vCPUs (Intel Xeon).", "optB88-vdW single point on a slab in our DFT code, with a search for lower electronic states, 2 runs (84 to 101 atoms): 37 to 46 s each on 16 vCPUs (AMD EPYC).", "RPBE single point on a slab in our DFT code, with a search for lower electronic states, 2 runs (84 to 101 atoms): 58 to 67 s each on 16 vCPUs (Intel Xeon).", "searches for saddles and their ends with a learned potential, and not DFT (101 atoms): 17 s on one shared H100.", "rev-vdW-DF2 force constants of an adsorbate by finite differences in our DFT code, 3 runs (101 atoms): 383 to 1,670 s each on 16 vCPUs (AMD EPYC, Intel Xeon)."]}